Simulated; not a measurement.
{"formula": "BaNpCl6", "space_group": "R-3", "property": "effective masses", "method": {"name": "r²SCAN+rVV10 without spin–orbit coupling or phonons, as the bare bands' conductivity masses, averaged over each edge's carriers at 300 K", "program": "The DFT code and BoltzTraP2 26.3.1"}, "notes": ["A carrier's mass is the harmonic mean over directions.", "The distance to the next band is the least at one k-point, among the states within 0.1 eV of the edge.", "A density-of-states mass is that of one band with both spins which would hold as many carriers.", "Spin–orbit coupling splits a degenerate valence top, and can make the holes' density-of-states mass lighter.", "The moments are held in their order, which a real crystal may have lost at 300 K. Another order, even of nearly the same energy, can halve or double a heavy mass.", "In reality an actinide's 5f bands are much changed by spin–orbit coupling and by correlation, which are left out, so the figures for any edge that is made of them are only a rough guide.", "Coordinates of k are in the reciprocal axes of the conventional cell.", "The remaining notes are on the crystal's structure and ground state.", "A partly filled 5f shell has several states in r²SCAN, and a calculation can end in one that is up to 0.1 eV per atom above the lowest, with another gap and another ranking of the magnetic orders.", "The ground state's moments on neptunium are the spins alone, without the orbital moments that spin–orbit coupling brings. The real moments on neptunium, and their order, may be quite different, or they may vanish.", "r²SCAN puts the filled 5f levels of neptunium too high and the empty ones too low, so the real gap may be much wider than r²SCAN's, as it was by 1.5 to 2 eV in our tests of three dioxides.", "With spin–orbit coupling a gap in r²SCAN+rVV10 is usually too narrow, so it needn't be nearer the real one than the gap without.", "r²SCAN+rVV10 can choose the wrong magnetic order, or give one to a crystal that really has none."], "caution": "Some of these results are doubtful; see the notes after them.", "structure": {"cell": {"a": 6.769, "c": 19.239}, "sites": [["Ba", "3a", 0, 0, 0], ["Np", "3b", 0, 0, 0.5], ["Cl", "18f", 0.0464, 0.3356, 0.422]], "relaxed_in": "r²SCAN+rVV10", "starting_structure": "a calculated one from the Alexandria database"}, "values": {"electron_mass_mₑ": 31, "electron_masses_by_direction_mₑ": {"in the ab plane": 34, "along c": 26}, "electron_density_of_states_mass_mₑ": 10, "effective_density_of_conduction_states_at_300_K_per_cm3": 8.2e+20, "conduction_bottom_at": "zone-boundary point k = (0, 0, 1.5)", "distance_to_the_next_conduction_band_of_its_spin_eV": 0.0, "distance_to_the_conduction_bottom_of_the_other_spin_eV": 0.51, "hole_mass_mₑ": 20, "hole_masses_by_direction_mₑ": {"in the ab plane": 29, "along c": 12}, "hole_density_of_states_mass_mₑ": 13, "effective_density_of_valence_states_at_300_K_per_cm3": 1.1e+21, "valence_top_at": "Γ", "distance_to_the_next_valence_band_of_its_spin_eV": 0.0, "distance_to_the_valence_top_of_the_other_spin_eV": 1.11}, "ground_state": {"method": "r²SCAN+rVV10", "program": "dft", "energy_above_hull_meV_per_atom": 30, "magnetic_order": "ferromagnetic", "kind_of_order_is_decided_in_this_method": false}, "notes_on_the_results": {"notes": ["Two bands of one spin meet at the valence top, to within 5 meV.", "The gap of these bands, 1.80 eV, is well under HSE06's, 3.60, so their edges may be other states than the real ones, or have other shapes.", "A check of the slopes at some points suggests that the interpolation makes the electrons about 11% too heavy.", "The remaining notes are on the crystal's structure and ground state.", "The magnetic order is undecided, since the lowest states are too close to rank with confidence.", "The gap depends on the order: in r²SCAN+rVV10 and on the same k-points, another state, with opposed spins and no net moment, has a gap that is 0.09 eV wider."], "on_the_method": {"known_error": "We have no test on magnets or on bands as narrow as its electrons' and holes', whose masses depend strongly on the functional, and whose real carriers often hop as small polarons."}}, "run_times": {"this_property": ["r²SCAN+rVV10 single point with band energies, 4 runs (8 atoms, 196 k-points, spin-polarised): from 37 s (bands at 40 k-points) to 95 s (bands at 320 k-points) on 16 vCPUs (Intel Xeon), summing to 4.2 min.", "BoltzTraP2, band interpolation and Boltzmann transport (8 atoms, 7 bands, 85 irreducible k-points): 4 s on 4 vCPUs (Intel Xeon).", "Together these used 67 vCPU-minutes."]}}